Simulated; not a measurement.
{"material": "amorphous SiO₂/largely crystalline HfO₂ with an oxide layer of 50% Ba and 50% Sr", "family": "dipole layers between amorphous silica and largely crystalline hafnia", "design": {"dopant": "Ba", "codopant": "Sr", "share": 50}, "added_cations_1e14_per_cm2": {"Ba": 3.63, "Sr": 3.63}, "method": "Learned potentials made this structure. NEP89 quenched the two films, and PET-MAD relaxed them, and then, with every mass set to 25 u, melted the middle of the stack at 5000 K, held it at 3200 K for 4.5 ps, cooled it to 1400 K in 9 ps and then to 100 K, and relaxed it. r²SCAN at 500 eV (PAW, Γ point, dipole correction) then relaxed it for up to 12 steps, towards 0.12 eV/Å. Atoms tagged 0 stayed where the potentials put them, and those tagged 2 moved as one body. The undoped stacks' and crystalline oxides' values were calculated beforehand in the DFT code, with the same PAW files. A threshold shift is the vacuum step of a blank, which is the same stack with a layer of HfO₂, less this stack's.", "check_against_measurements": "This method missed its check: for six elements, differences between mean shifts were 0.32 V off, where 0.25 was allowed and predicting no change gives 0.44. That supports a large change's direction, and not its size. The other quantities are unchecked. No measured shift was compared for Ba. Measured with Sr alone, in other stacks: the most negative of five caps of unknown dose (Kirsch et al., Applied Physics Letters, 2008), whose shifts were 0.25 to 0.6 V in size (Sivasubramani et al., VLSI Symposium 2007).", "limits": "There is no silicon channel, gate metal or fixed charge, and the layer was put at the interface by hand. The potentials have no explicit long-range electrostatics. PET-MAD's energies favour large dipoles more than r²SCAN's do, so it probably exaggerates differences between layers. The slab's free faces can set its gap. The melt's height is fixed by an assumed volume for each oxide, which the added thickness mostly repeats.", "note": "This is one small glass. Its step scatters from glass to glass by 0.6 to 1.2 V, depending on the layer, so only the mean of many is a prediction. A state's shares are as the DFT code divides it among the atoms, and another division would give other shares.", "zero_of_the_shifts": "The blank only adds HfO₂ to HfO₂, which should shift nothing, yet its vacuum step lies 0.26 ± 0.05 V from that of the stack with no layer, for an unknown cause. So the zero of these shifts is unsure by about that much, and those from the blank were mostly more negative than the measured ones.", "threshold_shift_of_all_cells_V": {"mean": -1.174, "standard_error": 0.09, "cells": 127, "mean_from_the_stack_with_no_layer": -0.912}, "r2SCAN": {"vacuum_step_hafnia_less_silica_eV": 0.122, "slab_gap_eV": 4.014, "highest_filled_state_shares": {"Si": 0.0, "O": 0.95, "Hf": 0.05, "Ba": 0.0, "Sr": 0.0}, "lowest_empty_state_shares": {"Si": 0.15, "O": 0.63, "Hf": 0.06, "Ba": 0.1, "Sr": 0.06}, "threshold_shift_V": -1.65, "largest_force_left_eV_per_angstrom": 0.115, "dopants": {"Ba": {"effective_coordination_number": 5.87, "oxygen_bond_angstrom": 2.727, "share_of_its_oxygens_on_Si": 0.3, "share_of_its_oxygens_on_Hf": 0.74}, "Sr": {"effective_coordination_number": 4.73, "oxygen_bond_angstrom": 2.506, "share_of_its_oxygens_on_Si": 0.53, "share_of_its_oxygens_on_Hf": 0.53}}, "Si_O_Si_bridges": 43, "oxygens_on_one_Si": 10, "O_O_bonds": 0}, "structure_from_the_learned_potentials": {"cell_angstrom": [10.5, 10.5, 30.0], "elements": "Si O O O O O O O O O Si O Si O O Si Si Si O O O O Si O O O O O Si O O Si O O O Si Si O O O O O O O O Si O Si O O Si Si Si O Si Si Si Si O O Si O O Si O O O Si O O Si O O O Hf Hf Hf O O Hf Hf O O O O Hf O O O Hf O O Hf O O O Hf O O Hf Hf Hf O Hf O O O O Hf O Hf O O O Hf Hf O O O O Hf O Hf O Hf O O O O Hf O O O O O O O Hf O O O O Hf Hf O Ba O O O Sr Ba Ba O O Sr O Ba O Sr Sr", "tags": "1011111110001011000010010010010011111100010010001011111110001100110001112112111111112222111212121212212112212222211121222121221212221121112112221111111111111111", "positions_angstrom": [[7.698, 4.36, 13.195], [1.604, 3.578, 8.902], [8.854, 1.609, 10.05], [1.982, 2.889, 11.199], [7.626, 5.537, 12.125], [8.108, 9.617, 9.993], [7.724, 0.023, 12.495], [5.156, 4.84, 10.998], [5.597, 9.769, 11.01], [5.848, 6.997, 9.265], [1.526, 3.075, 7.369], [8.261, 9.441, 5.638], [9.372, 2.469, 11.299], [1.726, 1.472, 7.304], [9.731, 7.141, 12.356], [0.882, 0.324, 12.32], [8.939, 3.014, 6.284], [4.393, 4.19, 7.311], [9.164, 0.213, 7.761], [5.529, 4.785, 6.252], [4.108, 1.348, 10.471], [5.599, 0.946, 6.466], [9.341, 0.075, 6.143], [0.466, 10.203, 13.712], [7.541, 5.536, 7.822], [2.897, 3.779, 6.705], [4.122, 2.857, 12.579], [0.413, 10.182, 5.881], [8.28, 0.438, 9.081], [2.213, 7.438, 12.619], [4.138, 5.215, 8.544], [7.196, 8.347, 6.27], [10.072, 3.768, 10.636], [7.238, 8.0, 11.875], [0.693, 10.191, 10.795], [0.26, 7.707, 17.376], [1.556, 9.25, 9.767], [6.171, 3.84, 13.378], [1.435, 9.415, 8.121], [3.192, 10.084, 6.233], [8.231, 4.339, 5.58], [0.881, 7.855, 15.913], [5.116, 2.912, 8.007], [6.744, 0.899, 8.796], [8.45, 6.722, 9.952], [7.1, 5.345, 6.262], [7.702, 2.66, 7.308], [7.386, 6.855, 8.766], [3.063, 9.466, 10.37], [7.171, 6.848, 5.582], [1.148, 3.968, 10.379], [4.724, 5.929, 9.843], [3.166, 1.965, 11.642], [8.364, 3.033, 12.454], [4.39, 10.306, 10.038], [8.415, 6.843, 11.573], [7.24, 9.548, 11.36], [1.708, 10.411, 6.865], [7.702, 8.119, 7.799], [9.097, 1.572, 5.492], [4.839, 4.343, 12.561], [4.114, 5.482, 13.361], [4.488, 10.1, 8.462], [6.295, 1.896, 7.604], [1.191, 7.719, 10.054], [10.435, 1.667, 12.209], [5.653, 8.899, 6.288], [4.717, 10.113, 6.853], [10.487, 3.394, 6.795], [1.552, 5.373, 10.974], [2.059, 6.885, 11.148], [3.619, 6.866, 10.53], [4.607, 5.941, 24.508], [1.195, 6.062, 20.848], [4.788, 9.204, 18.942], [6.046, 9.444, 22.981], [2.06, 3.432, 16.968], [5.919, 5.216, 16.489], [9.108, 6.863, 20.257], [7.056, 0.573, 20.344], [10.136, 10.184, 19.636], [10.374, 9.237, 17.869], [6.451, 2.45, 20.886], [5.278, 3.983, 19.159], [2.165, 5.943, 24.456], [0.796, 2.443, 22.976], [9.858, 9.443, 24.508], [4.931, 0.694, 22.69], [3.332, 1.945, 17.221], [6.347, 8.93, 16.142], [0.861, 4.034, 18.533], [10.18, 7.693, 22.693], [2.256, 7.781, 20.3], [4.932, 7.692, 22.694], [7.086, 0.207, 15.878], [10.181, 4.194, 22.692], [7.056, 4.344, 20.261], [2.165, 2.443, 24.449], [6.259, 6.045, 20.933], [8.712, 4.191, 24.085], [6.049, 2.443, 22.986], [4.904, 5.622, 18.174], [9.858, 5.942, 24.507], [7.366, 7.652, 20.171], [9.046, 4.064, 19.858], [4.931, 4.192, 22.693], [2.207, 0.69, 22.494], [2.873, 9.607, 19.398], [0.797, 5.944, 22.982], [2.166, 9.446, 24.454], [3.459, 4.19, 24.082], [7.416, 2.446, 24.464], [7.459, 4.188, 22.501], [1.255, 7.194, 18.593], [10.376, 5.647, 19.426], [7.86, 5.555, 16.601], [7.459, 0.698, 22.501], [1.402, 3.849, 15.2], [7.458, 7.692, 22.5], [4.606, 9.442, 24.505], [3.459, 0.691, 24.079], [8.53, 3.591, 17.138], [6.046, 5.942, 22.983], [7.163, 5.778, 18.646], [3.46, 7.691, 24.083], [7.416, 9.446, 24.454], [5.974, 9.298, 20.834], [2.209, 4.194, 22.495], [0.81, 9.17, 20.856], [8.711, 7.692, 24.084], [9.86, 2.441, 24.505], [10.18, 0.692, 22.69], [4.075, 7.207, 19.391], [5.46, 0.642, 19.104], [4.607, 2.44, 24.508], [3.255, 5.065, 17.212], [4.473, 9.283, 16.997], [9.798, 2.64, 18.467], [7.416, 5.944, 24.456], [7.714, 7.447, 15.778], [8.454, 9.51, 20.417], [2.209, 7.692, 22.499], [0.796, 9.443, 22.98], [8.712, 0.692, 24.084], [8.352, 4.672, 14.619], [5.804, 0.897, 13.722], [5.412, 9.011, 14.43], [2.486, 0.769, 12.495], [0.471, 1.472, 19.839], [9.453, 8.484, 14.23], [9.86, 2.346, 14.829], [6.005, 2.261, 17.156], [9.694, 6.452, 17.502], [0.5, 1.852, 17.029], [2.161, 6.042, 14.668], [6.603, 8.38, 18.36], [3.238, 1.82, 20.124], [8.446, 1.17, 19.0], [2.175, 10.301, 16.752], [4.712, 7.725, 12.66]]}, "structure_after_r2SCAN": {"cell_angstrom": [10.5, 10.5, 30.0], "elements": "Si O O O O O O O O O Si O Si O O Si Si Si O O O O Si O O O O O Si O O Si O O O Si Si O O O O O O O O Si O Si O O Si Si Si O Si Si Si Si O O Si O O Si O O O Si O O Si O O O Hf Hf Hf O O Hf Hf O O O O Hf O O O Hf O O Hf O O O Hf O O Hf Hf Hf O Hf O O O O Hf O Hf O O O Hf Hf O O O O Hf O Hf O Hf O O O O Hf O O O O O O O Hf O O O O Hf Hf O Ba O O O Sr Ba Ba O O Sr O Ba O Sr Sr", "tags": "1011111110001011000010010010010011111100010010001011111110001100110001112112111111112222111212121212212112212222211121222121221212221121112112221111111111111111", "positions_angstrom": [[7.721, 4.311, 13.143], [1.604, 3.578, 8.902], [8.881, 1.602, 10.025], [2.001, 2.871, 11.194], [7.682, 5.478, 12.064], [8.109, 9.609, 9.979], [7.765, -0.065, 12.502], [5.17, 4.816, 10.978], [5.607, 9.762, 11.007], [5.848, 6.997, 9.265], [1.526, 3.075, 7.369], [8.261, 9.441, 5.638], [9.397, 2.43, 11.293], [1.726, 1.472, 7.304], [9.73, 7.164, 12.324], [0.894, 0.277, 12.323], [8.939, 3.014, 6.284], [4.393, 4.19, 7.311], [9.164, 0.213, 7.761], [5.529, 4.785, 6.252], [4.1, 1.326, 10.453], [5.599, 0.946, 6.466], [9.341, 0.075, 6.143], [0.48, 10.149, 13.71], [7.541, 5.536, 7.822], [2.897, 3.779, 6.705], [4.143, 2.818, 12.566], [0.413, 10.182, 5.881], [8.28, 0.438, 9.081], [2.209, 7.408, 12.623], [4.138, 5.215, 8.544], [7.196, 8.347, 6.27], [10.086, 3.746, 10.656], [7.211, 7.941, 11.81], [0.705, 10.159, 10.791], [0.169, 7.556, 17.315], [1.567, 9.223, 9.764], [6.188, 3.824, 13.33], [1.435, 9.415, 8.121], [3.192, 10.084, 6.233], [8.231, 4.339, 5.58], [0.821, 7.726, 15.866], [5.116, 2.912, 8.007], [6.744, 0.899, 8.796], [8.477, 6.711, 9.921], [7.1, 5.345, 6.262], [7.702, 2.66, 7.308], [7.386, 6.855, 8.766], [3.077, 9.428, 10.362], [7.171, 6.848, 5.582], [1.155, 3.947, 10.388], [4.729, 5.922, 9.844], [3.173, 1.935, 11.639], [8.347, 2.96, 12.417], [4.394, 10.285, 10.04], [8.427, 6.819, 11.545], [7.244, 9.503, 11.347], [1.708, 10.411, 6.865], [7.702, 8.119, 7.799], [9.097, 1.572, 5.492], [4.845, 4.31, 12.538], [4.105, 5.437, 13.333], [4.488, 10.1, 8.462], [6.295, 1.896, 7.604], [1.204, 7.691, 10.038], [10.45, 1.62, 12.199], [5.653, 8.899, 6.288], [4.717, 10.113, 6.853], [10.487, 3.394, 6.795], [1.555, 5.352, 10.974], [2.057, 6.864, 11.152], [3.615, 6.84, 10.526], [4.473, 5.758, 24.418], [1.089, 5.879, 20.759], [4.667, 9.033, 18.862], [5.912, 9.261, 22.891], [1.971, 3.287, 16.895], [5.846, 5.106, 16.389], [8.992, 6.686, 20.177], [6.939, 0.402, 20.266], [10.009, 10.022, 19.567], [10.243, 9.074, 17.798], [6.321, 2.278, 20.794], [5.181, 3.832, 19.059], [2.031, 5.76, 24.367], [0.662, 2.26, 22.886], [9.724, 9.26, 24.418], [4.797, 0.511, 22.6], [3.254, 1.81, 17.128], [6.312, 8.828, 16.11], [0.764, 3.883, 18.448], [10.046, 7.51, 22.603], [2.14, 7.61, 20.232], [4.798, 7.509, 22.605], [7.105, 0.085, 15.864], [10.047, 4.011, 22.602], [6.958, 4.164, 20.191], [2.031, 2.261, 24.359], [6.139, 5.86, 20.837], [8.578, 4.009, 23.995], [5.915, 2.26, 22.896], [4.84, 5.492, 18.096], [9.724, 5.76, 24.418], [7.256, 7.481, 20.112], [8.944, 3.895, 19.776], [4.797, 4.009, 22.604], [2.073, 0.508, 22.404], [2.758, 9.452, 19.292], [0.663, 5.761, 22.892], [2.031, 9.264, 24.365], [3.325, 4.008, 23.992], [7.282, 2.263, 24.374], [7.325, 4.006, 22.411], [1.153, 7.041, 18.527], [10.269, 5.484, 19.348], [7.789, 5.423, 16.538], [7.325, 0.516, 22.411], [1.318, 3.73, 15.134], [7.324, 7.51, 22.41], [4.472, 9.259, 24.415], [3.325, 0.508, 23.99], [8.446, 3.428, 17.053], [5.912, 5.759, 22.894], [7.076, 5.602, 18.562], [3.326, 7.508, 23.993], [7.282, 9.264, 24.365], [5.843, 9.125, 20.741], [2.075, 4.012, 22.406], [0.69, 8.997, 20.759], [8.577, 7.51, 23.994], [9.726, 2.259, 24.415], [10.046, 0.509, 22.6], [3.955, 7.047, 19.31], [5.351, 0.467, 19.017], [4.473, 2.258, 24.418], [3.194, 4.905, 17.135], [4.4, 9.146, 16.906], [9.712, 2.477, 18.41], [7.282, 5.761, 24.367], [7.646, 7.331, 15.716], [8.33, 9.336, 20.338], [2.075, 7.51, 22.409], [0.662, 9.26, 22.89], [8.578, 0.51, 23.994], [8.372, 4.607, 14.565], [5.863, 0.858, 13.716], [5.424, 8.999, 14.369], [2.493, 0.735, 12.482], [0.37, 1.306, 19.774], [9.424, 8.448, 14.243], [9.756, 2.212, 14.819], [5.906, 2.123, 17.134], [9.61, 6.296, 17.417], [0.425, 1.695, 16.964], [2.15, 5.93, 14.683], [6.481, 8.183, 18.278], [3.129, 1.67, 20.072], [8.338, 1.021, 18.946], [2.078, 10.159, 16.707], [4.695, 7.69, 12.663]]}, "run_times": ["melt and quench of 2 cells with the learned potential PET-MAD, 64 runs (160 atoms): 2,020 to 5,320 s each on 4 vCPUs (AMD EPYC, Intel Xeon).", "r²SCAN relaxation, 127 runs (160 atoms): 115 to 1,219 s each on 16 vCPUs (AMD EPYC, Intel Xeon).", "HSE06 single point, 4 runs (160 atoms): 393 to 486 s each on 16 vCPUs (AMD EPYC)."]}